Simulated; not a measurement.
{"material": "amorphous Ti₇₃Bi₂₇ oxide", "nominal_atomic_percent": {"Bi": 9.42, "O": 65.1, "Ti": 25.48}, "how_its_cells_were_made": "The learned potential PET-MAD-S 1.6 cooled 6 melts of about 102 atoms (starting temperature 3400 to 3800 K) at 75 to 83 K/ps, with its pressure corrected to DFT's, to 45% of their starting temperature, and then to 300 K in a few ps. VASP, in r²SCAN+rVV10 without spin, then relaxed each glass's atoms and volume at 0 K. Springs kept the hot anions from pairing. So fast a quench leaves more disorder than a real glass has, and the composition may really crystallise or unmix.", "cell": "Number 4 of 6. One cell's values scatter about the glass's.", "atoms_in_the_cell": {"Bi": 8, "O": 64, "Ti": 26}, "structure": {"method": "A learned potential's quench, last relaxed in r²SCAN+rVV10 by our DFT code.", "cubic_cell_side_angstrom": 10.78, "positions_angstrom": {"Bi": [[7.24, 10.43, 8.28], [3.32, 8.46, 4.86], [4.23, 4.21, 5.2], [2.31, 0.79, 2.82], [7.31, 3.54, 3.36], [9.62, 1.89, 0.95], [7.52, 6.76, 6.59], [2.66, 6.47, 1.94]], "O": [[10.14, 4.9, 10.46], [0.25, 0.9, 9.71], [1.34, 9.37, 1.06], [5.44, 7.9, 4.55], [5.77, 2.25, 1.26], [3.86, 2.15, 2.95], [1.54, 0.82, 7.51], [0.44, 4.57, 4.62], [3.67, 1.97, 5.79], [9.29, 8.16, 6.87], [0.63, 6.05, 7.95], [7.98, 1.09, 2.01], [0.53, 8.97, 8.6], [10.68, 2.49, 6.37], [2.12, 3.94, 6.46], [10.68, 6.83, 5.25], [3.78, 9.09, 6.84], [3.74, 1.56, 8.64], [10.27, 7.66, 10.48], [1.18, 3.18, 9.02], [1.27, 9.17, 6.24], [2.64, 6.35, 5.52], [1.28, 1.88, 4.41], [5.36, 9.13, 9.7], [6.86, 9.18, 1.12], [1.49, 5.96, 0.27], [3.94, 8.0, 0.86], [6.43, 1.95, 8.43], [6.99, 0.72, 10.46], [9.11, 9.7, 4.69], [9.17, 0.43, 7.62], [5.84, 2.69, 4.67], [3.62, 10.58, 4.19], [4.94, 6.29, 7.29], [6.46, 8.41, 7.4], [5.81, 6.57, 1.93], [0.8, 8.88, 3.77], [8.91, 5.52, 2.18], [9.2, 3.08, 8.57], [3.06, 5.1, 9.01], [10.15, 3.04, 2.67], [4.44, 10.7, 1.01], [8.61, 1.85, 4.6], [4.95, 3.8, 7.18], [6.16, 5.24, 4.33], [0.46, 6.19, 2.58], [5.22, 6.6, 9.7], [3.66, 4.63, 1.89], [9.72, 10.16, 0.52], [8.73, 6.12, 8.42], [3.07, 8.31, 8.98], [8.58, 8.93, 9.27], [10.18, 0.32, 2.83], [8.01, 3.33, 0.2], [2.32, 10.47, 9.73], [7.67, 6.99, 0.08], [6.41, 0.14, 3.51], [8.83, 4.36, 4.67], [6.74, 4.43, 9.14], [9.42, 8.09, 2.0], [5.68, 0.5, 6.3], [2.5, 2.15, 0.51], [4.74, 3.57, 10.26], [8.23, 7.0, 4.32]], "Ti": [[4.01, 3.02, 1.22], [10.68, 9.42, 2.3], [9.76, 5.8, 3.84], [6.44, 2.68, 10.21], [1.34, 5.05, 9.37], [2.16, 9.59, 7.83], [4.78, 7.9, 8.15], [3.76, 9.43, 10.58], [4.96, 1.92, 7.38], [5.12, 0.92, 4.62], [10.29, 1.69, 8.01], [10.3, 2.94, 4.46], [6.26, 0.33, 1.31], [10.23, 6.21, 1.04], [1.81, 2.14, 6.18], [8.4, 0.32, 3.75], [8.59, 4.48, 9.46], [4.9, 4.98, 8.78], [0.45, 9.83, 10.26], [8.51, 8.6, 0.39], [10.5, 8.68, 5.37], [2.11, 1.68, 9.54], [6.5, 6.87, 3.6], [1.19, 5.57, 6.1], [5.92, 7.51, 0.4], [9.82, 7.63, 8.58]]}}, "density": {"method": "The volume that VASP's r²SCAN+rVV10 gave after the learned potential's quench.", "known_error": "It was 4% from the measured density (root mean square) in 45 oxide glasses and dense films.", "g_per_cm3": 5.22}, "thermal_conductivity": {"method": "Calculated by the harmonic theory of Allen and Feldman, in r²SCAN+rVV10 without spin, by our plane-wave PAW DFT code. That relaxed the cell's atoms again at its volume, to 0.003 eV/Å, and found its force constants by perturbation theory, at 500 eV and Γ. They were interpolated to 4×4×4 wavevectors, with the long-ranged forces of the Born charges. A mode's diffusivity sums its couplings to the others by the heat flux, and we gave that sum's delta function a Gaussian's standard deviation of 1.2 meV, which is four spacings of the lower half of the modes. The modes have Bose–Einstein statistics, and the structure is frozen at every temperature. Anharmonicity, the long free paths of sound waves, any electrons' heat and a film's interfaces are left out.", "known_error": "It usually reads low, and it failed its check on films. For about 55 bulk oxide glasses at room temperature, it gave a median 0.8 of the measured value, and 0.65 to 1.1 for eight in ten. About a quarter of those were measured as diffusivities, which we multiplied by our own heat capacities. For 19 oxide and nitride films the median was 0.8 too, but that range was 0.5 to 1.6, and it predicted the changes between one laboratory's films no better than assuming none. In–Zn and In–Ga–Zn oxides read 0.45 to 0.75, and no oxide of Hf or Zr could be checked. Other temperatures are nearly unchecked, and the cold values can be much lower still, as Si₃N₄'s was at 100 K.", "at_300_k_w_per_m_k": 0.876, "along_x_y_and_z_at_300_k_w_per_m_k": [0.906, 0.86, 0.863], "by_temperature_w_per_m_k": {"100 K": 0.394, "150 K": 0.575, "200 K": 0.709, "250 K": 0.806, "300 K": 0.876, "400 K": 0.965, "500 K": 1.01, "600 K": 1.04}}, "dielectric_response": {"method": "Perturbation theory in r²SCAN+rVV10 by our DFT code, on a shifted 2×2×2 mesh, with the ions' part from the harmonic modes at Γ. One soft mode can dominate that part in a cell.", "known_error": "These weren't themselves checked against measurements. In 356 oxide cells both constants were a median 2% above those of a method in VASP, whose static constant erred by about 25% against measured oxides. That one was 1.6 to 1.8 times too high for five of nine films with much La or Zr, and only 0.4 to 0.6 of the four highest measured constants, those of Nb₂O₅, SrTa₂O₆, LaLuO₃ and a bismuth borate.", "electronic_dielectric_constant": 5.42, "static_dielectric_constant": 30.9, "mean_born_charges_e": {"Bi": 4.56, "O": -2.66, "Ti": 5.15}}, "run_times": ["r²SCAN+rVV10 relaxation, perturbation theory with a field and Allen–Feldman sums in our DFT code (98 atoms): 661 s on 16 vCPUs (AMD EPYC)."]}